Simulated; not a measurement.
{"formula": "Ti9W4Co", "space_group": "P6_3/mmc", "property": "magnetic ground state among collinear orders", "method": {"name": "r²SCAN", "program": "dft", "known_error": "On metals of V to Ni other than oxides and halides in our tests, it told rightly whether a magnet has a net moment or is an antiferromagnet in 82 of 96, made strong magnets' net moments 14% too large on average, and gave moments to 13 of 22 that have no magnetic order. Its competing phases and elements may have used any of our builds. Put on one zero, their energies agreed within 0.13 meV per atom in nine of ten, but about one magnetic run in fifty ended in another state."}, "notes": ["The values leave out spin–orbit coupling.", "r²SCAN puts the magnetic metals Cr, Fe and Co too low in energy beside many of their compounds, so one that has been made can seem unstable, most of all where that element is among its competing phases."], "values": {"magnetic_order": "none", "kind_of_order_is_decided_in_this_method": true, "net_moment_μB_per_formula_unit": 0.0}, "structure": {"cell": {"a": 8.211, "c": 8.087}, "sites": [["Ti", "6h", 0.54, 0.08, 0.25], ["Ti", "12k", 0.2037, 0.4074, 0.0604], ["W", "2a", 0, 0, 0], ["W", "6h", 0.883, 0.766, 0.25], ["Co", "2c", "1/3", "2/3", 0.25]], "relaxed_in": "r²SCAN", "starting_structure": "a guess, made by putting other elements into a known structure and scaling its cell"}, "ground_state": {"method": "r²SCAN", "program": "dft", "energy_above_hull_meV_per_atom": 70}, "notes_on_the_results": {"notes": ["No lower state came from starting with parallel or opposed spins."]}}